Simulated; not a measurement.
{"formula": "BaZn2As2", "space_group": "I4/mmm", "property": "surface energy and work function", "of": {"face": "(1 0 1)", "termination": "half a plane of Ba, with Zn at 0.98 Å beneath it as cut"}, "method": {"name": "r²SCAN on a slab", "program": "dft", "known_error": "In our r²SCAN tests, work functions were 0.2 eV too low on average and up to 0.7 (37 faces of 16 crystals), and five elements' mean surface energies within 21% of measurement; compounds' are untested."}, "notes": ["The surface stress is rough: in our test on one face of a metal, it went from 0.8 to 1.9 N/m with the mesh and the thickness.", "The cut leaves half of one plane on each side, and a face that ends in a whole plane can have very different values.", "The cut breaks 13.7 Ba–As (3.47 Å), 6.8 Zn–As (2.56 Å) and 6.8 Zn–Zn (2.91 Å) bonds per nm², for the two new faces together.", "The slab is bare and stoichiometric. A learned potential (PET-OMat) chose its cut and starting positions, from which r²SCAN relaxed it. A reconstruction may have been missed, and no other thickness was tried.", "The remaining notes are on the crystal's structure and ground state.", "A real form can lie above another if it is made at high pressure or temperature. DFT can also misrank two forms, as r²SCAN puts rutile above anatase, and hcp Co above bcc."], "caution": "Some of these results are doubtful; see the notes after them.", "structure": {"cell": {"a": 4.113, "c": 13.636}, "sites": [["Ba", "2a", 0, 0, 0], ["Zn", "4d", 0, 0.5, 0.25], ["As", "4e", 0, 0, 0.3617]], "relaxed_in": "r²SCAN", "starting_structure": "a calculated one from the Materials Project", "slab": {"atoms": 40, "thickness_A": 15.7, "surface_cell": {"a": 7.41, "b": 8.23, "gamma": 73.9}}}, "values": {"surface_energy_J_per_m2": 0.61, "work_function_eV": null, "tensile_surface_stress_averaged_over_directions_N_per_m": 0.2, "outer_atoms_move_out_from_slab_middle_A": {"Ba": -0.39}}, "ground_state": {"method": "r²SCAN", "program": "dft", "energy_above_hull_meV_per_atom": 28, "magnetic_order": "none"}, "notes_on_the_results": {"notes": ["The crystal has next to no gap, but the slab has one of 0.67 eV, and its Fermi level is taken at the middle of that. So its levels are unreliable, and aren't given as values.", "Another cut of this face gives 0.63 J/m².", "The remaining notes are on the crystal's structure and ground state.", "The crystal lies 28 meV per atom above another structure of this formula, a measured one (COD 7221354) in space group Pnma.", "The ground state's bands, in r²SCAN, touch or overlap only slightly, and that functional can close a real gap."]}, "run_times": {"this_property": ["The learned potential PET-OMat, first guess at the structure, which DFT may not use (5 atoms): 7 s on 4 vCPUs (Intel Xeon).", "The learned potential PET-OMat, screening and relaxations of candidate slabs, 3 runs (at most 112 atoms): from 31 s (1 face) to 2.0 min (12 faces) on 16 vCPUs (Intel Xeon), summing to 3.0 min.", "r²SCAN relaxation in a fixed cell, 4 runs (cell with vacuum): from 20 s (20 atoms, 49 k-points, 4 steps) to 49 s (40 atoms, 25 k-points, 5 steps) on 16 vCPUs, summing to 2.4 min.", "r²SCAN single point, 5 runs: from 15 s (20 atoms, 100 k-points, cell with vacuum) to 3.0 min (40 atoms, 56 k-points, cell with vacuum) on 16 vCPUs, summing to 6.6 min.", "r²SCAN single point, 3 runs: from 32 s (5 atoms, 1,904 k-points) to 74 s (5 atoms, 1,848 k-points) on 4 vCPUs, summing to 2.6 min.", "r²SCAN single point with band energies, 4 runs (cell with vacuum): from 46 s (20 atoms, 100 k-points, bands at 17 k-points) to 2.0 min (25 atoms, 84 k-points, bands at 24 k-points) on 16 vCPUs, summing to 6.1 min.", "Together these used 5.0 vCPU-hours.", "These runs were for 4 cuts of its faces together."]}}